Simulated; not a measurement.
{"material": "amorphous SiO₂/largely crystalline HfO₂ with an oxide layer of C, at 3.6×10¹⁴ cations/cm²", "family": "thinner and thicker dipole layers between amorphous silica and largely crystalline hafnia", "design": {"dopant": "C", "codopant": null, "share": 50, "cations": 4}, "added_cations_1e14_per_cm2": {"C": 3.63}, "method": "Learned potentials made this structure. NEP89 quenched the two films, and PET-MAD relaxed them, and then, with every mass set to 25 u, melted the middle of the stack at 5000 K, held it at 3200 K for 4.5 ps, cooled it to 1400 K in 9 ps and then to 100 K, and relaxed it. r²SCAN at 500 eV (PAW, Γ point, dipole correction) then relaxed it for up to 12 steps, towards 0.12 eV/Å. Atoms tagged 0 stayed where the potentials put them, and those tagged 2 moved as one body. The undoped stacks' and crystalline oxides' values were calculated beforehand in the DFT code, with the same PAW files. A threshold shift is the vacuum step of a blank, which is the same stack with a layer of HfO₂, less this stack's. In trials with C alone, at eight cations a cell, no chain of bonds joined the silica to the hafnia in 12 of 16 cells. The shift of such a cell is that of two separate faces with the oxide between them, and not of a bonded gate stack. About half of the carbon was free CO₂. The blank's layer has as many cations as this one. What HSE06 adds to the blank is taken from a blank with eight. No cell was tested for whether bonds still join the silica to the hafnia.", "check_against_measurements": "At this dose the method failed its check. With La, Al and Y, mean shifts from the blank were 0.165 V off, where predicting no shift gives 0.166, though the three came out in the measured order. From the stack with no layer, which wasn't the check's zero, they were 0.05 V off. The measured values were interpolated or scaled from other doses, and the other elements and quantities are unchecked at this one. No measured shift was compared for C.", "limits": "There is no silicon channel, gate metal or fixed charge, and the layer was put at the interface by hand. The potentials have no explicit long-range electrostatics. PET-MAD's energies favour large dipoles more than r²SCAN's do, so it probably exaggerates differences between layers. The slab's free faces can set its gap. The melt's height is fixed by an assumed volume for each oxide, which the added thickness mostly repeats.", "note": "This is one small glass. Its step scatters from glass to glass by 0.6 to 1.2 V, depending on the layer, so only the mean of many is a prediction. A state's shares are as the DFT code divides it among the atoms, and another division would give other shares.", "zero_of_the_shifts": "The blank only adds HfO₂ to HfO₂, which should shift nothing, yet its vacuum step lies 0.21 ± 0.05 V from that of the stack with no layer, for an unknown cause. So the zero of these shifts is unsure by about that much, and those from the blank were mostly more negative than the measured ones.", "r2SCAN": {"vacuum_step_hafnia_less_silica_eV": -1.089, "slab_gap_eV": 4.115, "highest_filled_state_shares": {"Si": 0.0, "O": 0.94, "Hf": 0.06, "C": 0.0}, "lowest_empty_state_shares": {"Si": 0.0, "O": 0.4, "Hf": 0.6, "C": 0.0}, "threshold_shift_V": -0.257, "largest_force_left_eV_per_angstrom": 2.187, "dopants": {"C": {"effective_coordination_number": 2.22, "oxygen_bond_angstrom": 1.183, "share_of_its_oxygens_on_Si": 0.0, "share_of_its_oxygens_on_Hf": 0.33}}, "Si_O_Si_bridges": 48, "oxygens_on_one_Si": 1, "O_O_bonds": 0}, "structure_from_the_learned_potentials": {"cell_angstrom": [10.5, 10.5, 28.0], "elements": "Si O Si O O Si Si O Si O O O O Si O Si O O O O Si O Si O O Si Si Si O O O O Si O O Si O O O Si O O O Si O Si O O O O O O O Si Si O O O O O O O Si Si Si O Si O O Si O O Hf Hf Hf Hf Hf O O O Hf Hf O Hf Hf O O O O O O Hf O O O O O O Hf Hf O Hf O O O O O O Hf O O O Hf O Hf O Hf Hf O O O O O Hf O Hf O O O O O Hf Hf O Hf Hf O O O O O O O O C C O O O O O O C C O O", "tags": "111100101001000000000101111000010101001010100010101100110001111111110011222122222111221121121212111112121112121222121121221212121221122121112122111111111111", "positions_angstrom": [[7.058, 4.772, 8.809], [5.064, 2.463, 11.612], [1.122, 0.776, 11.466], [1.195, 9.751, 12.088], [0.617, 8.298, 5.509], [5.634, 7.336, 8.19], [5.355, 4.052, 11.118], [6.863, 6.361, 8.64], [10.424, 8.832, 11.555], [8.092, 10.269, 7.586], [0.619, 5.64, 5.645], [5.082, 8.051, 9.533], [3.835, 1.949, 5.019], [0.667, 4.243, 6.475], [4.625, 6.351, 7.364], [8.202, 0.136, 5.991], [4.425, 3.103, 7.261], [7.179, 9.641, 5.179], [0.771, 4.534, 8.074], [8.822, 2.155, 8.22], [4.677, 1.736, 8.099], [5.711, 4.161, 9.547], [8.435, 2.931, 6.853], [2.713, 9.095, 9.247], [8.059, 2.524, 11.684], [2.962, 6.034, 11.174], [3.93, 1.312, 11.025], [1.352, 7.004, 6.105], [7.817, 1.752, 5.868], [5.42, 7.312, 5.018], [9.778, 3.491, 6.153], [0.215, 8.669, 9.947], [3.579, 0.453, 5.662], [9.478, 4.861, 12.126], [2.006, 3.444, 6.042], [3.867, 8.775, 10.33], [9.753, 10.49, 5.511], [1.272, 7.04, 7.739], [3.364, 7.606, 11.381], [5.799, 8.831, 5.584], [4.304, 10.208, 11.037], [2.869, 7.014, 5.557], [2.52, 1.568, 11.798], [7.788, 0.97, 8.634], [6.238, 1.427, 8.423], [0.658, 9.84, 6.007], [8.246, 4.51, 9.87], [2.009, 0.063, 5.452], [0.066, 6.016, 10.026], [0.725, 9.852, 7.616], [8.056, 0.563, 10.144], [9.091, 9.615, 11.841], [3.978, 0.544, 7.24], [3.627, 3.347, 5.865], [0.109, 5.926, 11.644], [1.141, 0.62, 9.836], [5.976, 8.555, 7.177], [4.214, 4.76, 5.266], [7.401, 4.099, 7.376], [1.661, 5.588, 12.051], [10.321, 7.384, 12.264], [3.862, 1.82, 9.496], [8.231, 4.096, 11.434], [1.173, 5.876, 8.868], [8.652, 0.727, 11.685], [4.165, 5.022, 11.58], [1.195, 9.666, 9.124], [6.678, 4.475, 12.01], [4.566, 9.791, 5.101], [4.319, 6.324, 5.761], [10.205, 1.414, 11.882], [2.618, 5.783, 9.606], [6.846, 4.384, 21.45], [9.433, 2.631, 22.549], [4.183, 9.633, 22.542], [0.95, 4.526, 17.172], [9.435, 9.63, 22.546], [8.286, 0.884, 22.974], [5.437, 6.132, 20.966], [2.715, 6.133, 21.162], [1.599, 4.384, 21.453], [4.498, 6.029, 18.977], [9.778, 0.851, 19.01], [8.572, 2.507, 19.028], [9.432, 6.13, 22.548], [5.477, 4.387, 22.925], [4.426, 0.628, 18.721], [9.685, 7.678, 19.278], [0.226, 7.886, 22.915], [4.291, 7.911, 18.711], [7.968, 3.192, 14.37], [1.599, 7.884, 21.445], [1.988, 9.598, 17.358], [8.285, 4.384, 22.977], [1.734, 8.061, 19.411], [0.226, 4.379, 22.923], [6.221, 5.897, 18.124], [1.999, 6.215, 17.307], [0.655, 7.69, 17.78], [0.696, 0.688, 17.543], [4.967, 2.976, 17.812], [6.848, 7.879, 21.447], [3.12, 4.47, 19.282], [2.712, 2.636, 21.165], [1.956, 0.856, 19.366], [4.705, 1.094, 13.823], [7.727, 2.366, 17.216], [0.188, 2.626, 20.967], [3.333, 2.498, 18.87], [7.967, 6.13, 21.155], [7.545, 0.584, 12.91], [5.434, 2.642, 20.966], [6.85, 0.884, 21.447], [2.712, 9.634, 21.154], [8.887, 9.46, 19.196], [5.475, 0.885, 22.914], [6.644, 2.205, 13.351], [3.197, 9.533, 18.956], [8.286, 7.877, 22.974], [9.965, 3.324, 17.865], [7.962, 2.635, 21.16], [3.036, 7.887, 22.972], [7.162, 0.892, 19.266], [4.183, 2.635, 22.552], [7.289, 8.048, 19.336], [1.597, 0.883, 21.448], [4.26, 6.046, 14.656], [3.036, 0.882, 22.973], [9.821, 5.989, 17.537], [0.185, 9.635, 20.961], [5.477, 7.884, 22.918], [5.921, 1.347, 17.507], [9.248, 2.868, 15.815], [3.035, 4.387, 22.982], [4.184, 6.134, 22.551], [8.169, 6.224, 18.794], [5.435, 9.629, 20.959], [7.38, 7.652, 15.716], [0.223, 4.174, 15.452], [4.347, 0.572, 16.033], [0.192, 6.129, 20.968], [6.235, 1.397, 15.344], [0.226, 0.879, 22.921], [7.959, 9.631, 21.165], [1.977, 8.352, 14.842], [7.023, 8.592, 16.268], [9.917, 9.398, 17.448], [6.68, 9.536, 16.855], [2.966, 8.722, 14.392], [7.825, 4.359, 19.479], [10.299, 1.247, 15.875], [0.971, 7.969, 15.301], [4.619, 4.966, 14.49], [5.002, 0.969, 15.036], [4.973, 3.869, 14.336], [1.961, 2.637, 17.441]]}, "structure_after_r2SCAN": {"cell_angstrom": [10.5, 10.5, 28.0], "elements": "Si O Si O O Si Si O Si O O O O Si O Si O O O O Si O Si O O Si Si Si O O O O Si O O Si O O O Si O O O Si O Si O O O O O O O Si Si O O O O O O O Si Si Si O Si O O Si O O Hf Hf Hf Hf Hf O O O Hf Hf O Hf Hf O O O O O O Hf O O O O O O Hf Hf O Hf O O O O O O Hf O O O Hf O Hf O Hf Hf O O O O O Hf O Hf O O O O O Hf Hf O Hf Hf O O O O O O O O C C O O O O O O C C O O", "tags": "111100101001000000000101111000010101001010100010101100110001111111110011222122222111221121121212111112121112121222121121221212121221122121112122111111111111", "positions_angstrom": [[7.062, 4.775, 8.808], [5.084, 2.449, 11.632], [1.164, 0.788, 11.466], [1.21, 9.765, 12.09], [0.617, 8.298, 5.509], [5.634, 7.336, 8.19], [5.364, 4.034, 11.121], [6.863, 6.361, 8.64], [10.42, 8.869, 11.564], [8.092, 10.269, 7.586], [0.619, 5.64, 5.645], [5.085, 8.049, 9.531], [3.835, 1.949, 5.019], [0.667, 4.243, 6.475], [4.625, 6.351, 7.364], [8.202, 0.136, 5.991], [4.425, 3.103, 7.261], [7.179, 9.641, 5.179], [0.771, 4.534, 8.074], [8.822, 2.155, 8.22], [4.677, 1.736, 8.099], [5.731, 4.145, 9.554], [8.435, 2.931, 6.853], [2.712, 9.077, 9.251], [8.132, 2.553, 11.655], [2.979, 6.028, 11.17], [3.961, 1.306, 11.026], [1.352, 7.004, 6.105], [7.817, 1.752, 5.868], [5.42, 7.312, 5.018], [9.778, 3.491, 6.153], [0.192, 8.712, 9.952], [3.579, 0.453, 5.662], [9.492, 4.906, 12.117], [2.006, 3.444, 6.042], [3.873, 8.768, 10.332], [9.753, 10.49, 5.511], [1.272, 7.04, 7.739], [3.38, 7.599, 11.383], [5.799, 8.831, 5.584], [4.326, 10.202, 11.027], [2.869, 7.014, 5.557], [2.564, 1.561, 11.816], [7.788, 0.97, 8.634], [6.238, 1.427, 8.423], [0.658, 9.84, 6.007], [8.258, 4.543, 9.863], [2.009, 0.063, 5.452], [0.093, 6.045, 10.028], [0.725, 9.852, 7.616], [8.07, 0.573, 10.15], [9.106, 9.674, 11.879], [3.978, 0.544, 7.24], [3.627, 3.347, 5.865], [0.134, 5.959, 11.647], [1.188, 0.63, 9.837], [5.976, 8.555, 7.177], [4.214, 4.76, 5.266], [7.401, 4.099, 7.376], [1.678, 5.603, 12.054], [10.332, 7.416, 12.256], [3.878, 1.824, 9.502], [8.262, 4.127, 11.421], [1.188, 5.874, 8.865], [8.686, 0.795, 11.691], [4.182, 5.014, 11.57], [1.203, 9.672, 9.124], [6.692, 4.44, 12.015], [4.566, 9.791, 5.101], [4.319, 6.324, 5.761], [10.26, 1.443, 11.874], [2.632, 5.775, 9.602], [6.941, 5.128, 21.568], [9.528, 3.375, 22.666], [4.278, 10.377, 22.659], [0.865, 5.283, 17.163], [9.53, 10.375, 22.664], [8.381, 1.628, 23.092], [5.532, 6.876, 21.083], [2.81, 6.877, 21.278], [1.694, 5.128, 21.57], [4.67, 6.815, 19.086], [9.786, 1.594, 19.145], [8.571, 3.246, 19.099], [9.527, 6.874, 22.665], [5.572, 5.131, 23.042], [4.475, 1.366, 18.864], [9.677, 8.483, 19.397], [0.321, 8.63, 23.032], [4.345, 8.674, 18.778], [8.033, 3.442, 14.3], [1.694, 8.628, 21.562], [2.0, 10.307, 17.472], [8.38, 5.128, 23.094], [1.8, 8.79, 19.527], [0.321, 5.123, 23.04], [6.34, 6.659, 18.159], [1.916, 6.967, 17.331], [0.664, 8.449, 17.928], [0.712, 1.402, 17.69], [4.933, 3.534, 17.621], [6.943, 8.623, 21.564], [3.409, 5.206, 19.338], [2.807, 3.38, 21.282], [2.008, 1.617, 19.44], [4.906, 1.065, 13.968], [7.718, 3.035, 17.286], [0.283, 3.37, 21.084], [3.398, 3.256, 18.878], [8.062, 6.874, 21.272], [7.631, 0.7, 12.975], [5.528, 3.386, 21.083], [6.944, 1.628, 21.564], [2.807, 10.378, 21.271], [8.797, 10.237, 19.236], [5.57, 1.629, 23.031], [6.744, 2.341, 13.373], [3.234, 10.269, 19.056], [8.381, 8.621, 23.092], [9.93, 4.062, 17.919], [8.057, 3.38, 21.277], [3.131, 8.632, 23.089], [7.213, 1.576, 19.365], [4.278, 3.379, 22.668], [7.271, 8.756, 19.495], [1.692, 1.628, 21.564], [4.372, 5.963, 15.26], [3.131, 1.626, 23.09], [9.807, 6.746, 17.668], [0.28, 10.379, 21.078], [5.572, 8.628, 23.035], [5.966, 1.929, 17.595], [9.22, 3.485, 15.856], [3.13, 5.131, 23.099], [4.279, 6.878, 22.668], [8.211, 6.972, 18.943], [5.53, 10.374, 21.076], [7.566, 8.542, 15.552], [0.084, 4.895, 15.464], [4.582, 0.8, 16.23], [0.287, 6.873, 21.085], [6.387, 1.732, 15.446], [0.321, 1.623, 23.038], [8.054, 10.375, 21.282], [1.841, 8.773, 14.965], [7.376, 9.376, 16.31], [9.953, 10.166, 17.559], [7.202, 10.197, 17.127], [2.881, 8.87, 14.529], [7.833, 5.092, 19.584], [10.379, 1.971, 15.994], [0.77, 8.683, 15.397], [4.704, 4.949, 14.842], [5.21, 1.132, 15.184], [5.016, 3.926, 14.392], [1.956, 3.469, 17.543]]}, "run_times": ["melt and quench of 2 cells with the learned potential PET-MAD, 64 runs (156 atoms): 2,138 to 4,787 s each on 4 vCPUs (AMD EPYC, Intel Xeon).", "r²SCAN relaxation, 121 runs (156 atoms): 128 to 679 s each on 16 vCPUs (AMD EPYC, Intel Xeon).", "HSE06 single point, 3 runs (156 atoms): 426 to 552 s each on 16 vCPUs (AMD EPYC)."]}